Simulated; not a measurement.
{"formula": "C28H24N6NiO4S4", "space_group": "P-1", "property": "spin–orbit splittings at the band edges", "method": {"name": "r²SCAN with spin–orbit coupling", "program": "dft", "known_error": "In our tests on 11 semiconductors with no atom heavier than tellurium, r²SCAN's split-off energies were typically 5% under the measured ones (in Carrier and Wei, arXiv:cond-mat/0403409), while its gaps are usually too narrow, and its spin splittings have had only one test against measurement (Sakano et al., arXiv:1205.3005)."}, "notes": ["The bands, and so the gap, were made self-consistent with spin–orbit coupling, with no atom moved.", "The crystal has an inversion, which with time reversal keeps every level twofold, so no band's spins are split.", "Coordinates of k are in the reciprocal axes of the conventional cell."], "caution": "The crystal's structure or ground state is in some doubt; see the notes after the results.", "values": {"r²SCAN_gap_without_the_coupling_eV": 0.89, "r²SCAN_gap_with_the_coupling_eV": 0.89, "valence_top_at": "zone-boundary point k = (0, 0.5, 0)", "conduction_bottom_at": "zone-boundary point k = (0.5, 0, 0.5)", "valence_spin_splitting_meV": 0, "valence_spin_splitting_coefficient_α_eV_Å": 0, "conduction_spin_splitting_meV": 0, "conduction_spin_splitting_coefficient_α_eV_Å": 0}, "structure": {"cell": {"a": 8.477, "b": 9.085, "c": 9.691, "alpha": 81.33, "beta": 76.86, "gamma": 84.75}, "sites": [["N", "2i", 0.0267, 0.5415, 0.6739], ["N", "2i", 0.2758, 0.0872, 0.6482], ["N", "2i", 0.3189, 0.4389, 0.9712], ["H", "2i", 0.0464, 0.0693, 0.6062], ["H", "2i", 0.1159, 0.2535, 0.5778], ["H", "2i", 0.2091, 0.6933, 0.2504], ["H", "2i", 0.1259, 0.5772, 0.3698], ["H", "2i", 0.1978, 0.1267, 0.4531], ["H", "2i", 0.2068, 0.7763, 0.4393], ["H", "2i", 0.2395, 0.29, 0.7229], ["H", "2i", 0.3624, 0.2597, 0.1875], ["H", "2i", 0.3825, 0.6174, 0.5159], ["H", "2i", 0.4025, 1.0148, 0.1237], ["H", "2i", 0.4176, 0.4475, 0.3293], ["H", "2i", 0.4447, 0.2369, 0.871], ["Ni", "1a", 0, 0, 0], ["C", "2i", 0.0341, 0.6189, 0.757], ["C", "2i", 0.0455, 0.7173, 0.8528], ["C", "2i", 0.1498, 0.6865, 0.9448], ["C", "2i", 0.15, 0.1374, 0.565], ["C", "2i", 0.2428, 0.5509, 0.9575], ["C", "2i", 0.3089, 0.1839, 0.7272], ["C", "2i", 0.323, 0.8366, 0.5682], ["C", "2i", 0.3544, 0.9462, 0.6479], ["C", "2i", 0.4091, 0.6988, 0.5771], ["C", "2i", 0.4252, 0.1525, 0.81], ["C", "2i", 0.4469, 0.2339, 0.2577], ["C", "2i", 0.4785, 0.3372, 0.336], ["C", "2i", 0.4725, 0.9084, 0.7341], ["C", "2i", 0.4937, 0.9847, 0.187], ["O", "2i", 0.2138, 0.6451, 0.3468], ["O", "2i", 0.2113, 0.8652, 0.4887], ["S", "2i", 0.0715, 0.1165, 0.1521], ["S", "2i", 0.1694, 0.8205, 0.0486]], "relaxed_in": "r²SCAN+rVV10", "starting_structure": "a measured one from the Crystallography Open Database"}, "ground_state": {"method": "r²SCAN+rVV10", "program": "dft", "energy_above_hull_meV_per_atom": 255, "magnetic_order": "none"}, "notes_on_the_results": {"notes": ["Without the coupling, neither edge is a threefold level that lies clear of the other bands, so no split-off energy is given.", "The remaining notes are on the crystal's structure and ground state.", "Its volume ends 6% smaller than in the measured structure from which it began. The calculation leaves out thermal and zero-point expansion.", "In our tests on crystals of molecules, so narrow a gap in r²SCAN+rVV10 was typically 40 to 50% narrower than HSE06's."]}, "run_times": {"this_property": ["r²SCAN single point, 2 runs (67 atoms): 9 s (18 k-points) and 53 s (60 k-points) on 16 vCPUs.", "r²SCAN single point with band energies, 2 runs (67 atoms, 36 k-points): 43 s (bands at 140 k-points) and 56 s (bands at 52 k-points) on 16 vCPUs.", "r²SCAN+SOC single point with band energies (67 atoms, 24 k-points, with a search for the band edges over many further k-points): 76 s on 16 vCPUs (Intel Xeon).", "Together these used 63 vCPU-minutes."]}}